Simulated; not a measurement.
{"series": "Core levels after adsorption of AlMe2(OiPr) on metals with adsorbed O", "what_changes": "the metal, with its usual cover of O", "about": "These values are gathered from the members' own records, and the series may have further members that aren't given here. A pair of members is compared in the methods that have both. The methods disagree on it if two put it in opposite orders, each by more than any stated margin, and it's otherwise too close to tell if one is within that margin. Signs are counted likewise. A percentage is null where the mean size is within the margin. Agreement between methods doesn't show that they're right.", "quantities": [{"quantity": "Al 2p3/2 binding energy from the Fermi level, in eV", "methods_and_checks": ["Plane-wave PAW DFT in VASP 6.6.1, as the difference of total energies with and without a core hole, corrected on a surface for the hole's periodic images. Each functional takes the same structure, which r²SCAN+rVV10 in our DFT code relaxed, mostly from a learned potential's proposal. Each element's binding energies are tied to one measured line, so the functionals' agreement on their size shows little, and it's their changes between members that test them. The runs have a frozen core, and on our test molecules r²SCAN's 2p shifts of Al, Si, P and S were on average 6 to 7% larger than all-electron PySCF's, by up to 0.6 eV, and some metals' were off by as large a share or more. A small shift whose initial- and final-state parts nearly cancel can be off by a larger one. A member with unlike atoms of an element gives the sort that its note names. Unless the quantity names an element, that atom can be of another element from one member to the next, as the one that binds comes first. Outside metals each face has its own zero, its vacuum level, so a change of binding energy between faces includes that of their potentials, and spectra wouldn't show it as it stands. Members can differ in their site and coverage, and their own records have the known errors."], "members": [{"member": "Mo(110), with half a layer of O in threefold hollows (2×1)", "note": "2p3/2 of Al in AlMe2(OiPr), bonded to O and 2 C, and to O of the surface; its sort is unchecked against measurements", "r²SCAN": 73.19, "RPBE": 73.24, "PBEsol": 73.09}, {"member": "Ru(0001), with a quarter layer of O in hcp hollows (2×2)", "note": "2p3/2 of Al in AlMe2(OiPr), bonded to O and 2 C, and to O of the surface; its sort is unchecked against measurements", "r²SCAN": 72.59, "RPBE": 72.67, "PBEsol": 72.51}, {"member": "Ir(111), with a quarter layer of O in fcc hollows (2×2)", "note": "2p3/2 of Al in AlMe2(OiPr), bonded to O and 2 C, and to O of the surface; its sort is unchecked against measurements", "r²SCAN": 72.33, "RPBE": 72.46, "PBEsol": 72.31}], "agreement": {"margin": 0.1, "all methods": {"on_each_member's_sign": {"agree": 3, "disagree": 0}, "on_each_pair's_order": {"agree": 3, "disagree": 0}}, "RPBE against r²SCAN": {"on_each_member's_sign": {"agree": 3, "disagree": 0}, "on_each_pair's_order": {"agree": 3, "disagree": 0}, "mean_difference": 0.0867, "mean_absolute_difference_as_percent_of_the_mean_size": 0.1, "mean_absolute_difference_in_changes_between_members_as_percent_of_their_mean_size": 9.3}, "PBEsol against r²SCAN": {"on_each_member's_sign": {"agree": 3, "disagree": 0}, "on_each_pair's_order": {"agree": 3, "disagree": 0}, "mean_difference": -0.0667, "mean_absolute_difference_as_percent_of_the_mean_size": 0.1, "mean_absolute_difference_in_changes_between_members_as_percent_of_their_mean_size": 9.3}}}, {"quantity": "shift from free AlMe2(OiPr)'s Al bonded to O and 2 C, in eV", "methods_and_checks": ["Plane-wave PAW DFT in VASP 6.6.1, as the difference of total energies with and without a core hole, corrected on a surface for the hole's periodic images. Each functional takes the same structure, which r²SCAN+rVV10 in our DFT code relaxed, mostly from a learned potential's proposal. Each element's binding energies are tied to one measured line, so the functionals' agreement on their size shows little, and it's their changes between members that test them. The runs have a frozen core, and on our test molecules r²SCAN's 2p shifts of Al, Si, P and S were on average 6 to 7% larger than all-electron PySCF's, by up to 0.6 eV, and some metals' were off by as large a share or more. A small shift whose initial- and final-state parts nearly cancel can be off by a larger one. A member with unlike atoms of an element gives the sort that its note names. Unless the quantity names an element, that atom can be of another element from one member to the next, as the one that binds comes first. Outside metals each face has its own zero, its vacuum level, so a change of binding energy between faces includes that of their potentials, and spectra wouldn't show it as it stands. Members can differ in their site and coverage, and their own records have the known errors."], "members": [{"member": "Mo(110), with half a layer of O in threefold hollows (2×1)", "note": "2p3/2 of Al in AlMe2(OiPr), bonded to O and 2 C, and to O of the surface; counted from free AlMe2(OiPr)'s Al bonded to O and 2 C; its sort is unchecked against measurements", "r²SCAN": -1.15, "RPBE": -1.2, "PBEsol": -1.13}, {"member": "Ru(0001), with a quarter layer of O in hcp hollows (2×2)", "note": "2p3/2 of Al in AlMe2(OiPr), bonded to O and 2 C, and to O of the surface; counted from free AlMe2(OiPr)'s Al bonded to O and 2 C; its sort is unchecked against measurements", "r²SCAN": -1.64, "RPBE": -1.65, "PBEsol": -1.56}, {"member": "Ir(111), with a quarter layer of O in fcc hollows (2×2)", "note": "2p3/2 of Al in AlMe2(OiPr), bonded to O and 2 C, and to O of the surface; counted from free AlMe2(OiPr)'s Al bonded to O and 2 C; its sort is unchecked against measurements", "r²SCAN": -1.4, "RPBE": -1.41, "PBEsol": -1.33}], "agreement": {"margin": 0.1, "all methods": {"on_each_member's_sign": {"agree": 3, "disagree": 0}, "on_each_pair's_order": {"agree": 3, "disagree": 0}}, "RPBE against r²SCAN": {"on_each_member's_sign": {"agree": 3, "disagree": 0}, "on_each_pair's_order": {"agree": 3, "disagree": 0}, "mean_difference": -0.0233, "mean_absolute_difference_as_percent_of_the_mean_size": 1.7, "mean_absolute_difference_in_changes_between_members_as_percent_of_their_mean_size": 8.2}, "PBEsol against r²SCAN": {"on_each_member's_sign": {"agree": 3, "disagree": 0}, "on_each_pair's_order": {"agree": 3, "disagree": 0}, "mean_difference": 0.0567, "mean_absolute_difference_as_percent_of_the_mean_size": 4.1, "mean_absolute_difference_in_changes_between_members_as_percent_of_their_mean_size": 12.2}}}, {"quantity": "O 1s binding energy from the Fermi level, in eV", "methods_and_checks": ["Plane-wave PAW DFT in VASP 6.6.1, as the difference of total energies with and without a core hole, corrected on a surface for the hole's periodic images. Each functional takes the same structure, which r²SCAN+rVV10 in our DFT code relaxed, mostly from a learned potential's proposal. Each element's binding energies are tied to one measured line, so the functionals' agreement on their size shows little, and it's their changes between members that test them. The runs have a frozen core, and on our test molecules r²SCAN's 2p shifts of Al, Si, P and S were on average 6 to 7% larger than all-electron PySCF's, by up to 0.6 eV, and some metals' were off by as large a share or more. A small shift whose initial- and final-state parts nearly cancel can be off by a larger one. A member with unlike atoms of an element gives the sort that its note names. Unless the quantity names an element, that atom can be of another element from one member to the next, as the one that binds comes first. Outside metals each face has its own zero, its vacuum level, so a change of binding energy between faces includes that of their potentials, and spectra wouldn't show it as it stands. Members can differ in their site and coverage, and their own records have the known errors."], "members": [{"member": "Mo(110), with half a layer of O in threefold hollows (2×1)", "note": "1s of O in AlMe2(OiPr), bonded to C and Al, and to 2 Mo of the surface; its sort is unchecked against measurements", "r²SCAN": 531.7, "RPBE": 531.69, "PBEsol": 531.84}, {"member": "Ru(0001), with a quarter layer of O in hcp hollows (2×2)", "note": "1s of O in AlMe2(OiPr), bonded to C and Al, and to Ru of the surface; its sort is unchecked against measurements", "r²SCAN": 530.72, "RPBE": 530.75, "PBEsol": 530.87}, {"member": "Ir(111), with a quarter layer of O in fcc hollows (2×2)", "note": "1s of O in AlMe2(OiPr), bonded to C and Al, and to Ir of the surface; its sort is unchecked against measurements", "r²SCAN": 530.55, "RPBE": 530.63, "PBEsol": 530.76}], "agreement": {"margin": 0.1, "all methods": {"on_each_member's_sign": {"agree": 3, "disagree": 0}, "on_each_pair's_order": {"agree": 3, "disagree": 0}}, "RPBE against r²SCAN": {"on_each_member's_sign": {"agree": 3, "disagree": 0}, "on_each_pair's_order": {"agree": 3, "disagree": 0}, "mean_difference": 0.0333, "mean_absolute_difference_as_percent_of_the_mean_size": 0.0, "mean_absolute_difference_in_changes_between_members_as_percent_of_their_mean_size": 7.8}, "PBEsol against r²SCAN": {"on_each_member's_sign": {"agree": 3, "disagree": 0}, "on_each_pair's_order": {"agree": 3, "disagree": 0}, "mean_difference": 0.167, "mean_absolute_difference_as_percent_of_the_mean_size": 0.0, "mean_absolute_difference_in_changes_between_members_as_percent_of_their_mean_size": 6.1}}}, {"quantity": "shift from free AlMe2(OiPr)'s O bonded to C and Al, in eV", "methods_and_checks": ["Plane-wave PAW DFT in VASP 6.6.1, as the difference of total energies with and without a core hole, corrected on a surface for the hole's periodic images. Each functional takes the same structure, which r²SCAN+rVV10 in our DFT code relaxed, mostly from a learned potential's proposal. Each element's binding energies are tied to one measured line, so the functionals' agreement on their size shows little, and it's their changes between members that test them. The runs have a frozen core, and on our test molecules r²SCAN's 2p shifts of Al, Si, P and S were on average 6 to 7% larger than all-electron PySCF's, by up to 0.6 eV, and some metals' were off by as large a share or more. A small shift whose initial- and final-state parts nearly cancel can be off by a larger one. A member with unlike atoms of an element gives the sort that its note names. Unless the quantity names an element, that atom can be of another element from one member to the next, as the one that binds comes first. Outside metals each face has its own zero, its vacuum level, so a change of binding energy between faces includes that of their potentials, and spectra wouldn't show it as it stands. Members can differ in their site and coverage, and their own records have the known errors."], "members": [{"member": "Mo(110), with half a layer of O in threefold hollows (2×1)", "note": "1s of O in AlMe2(OiPr), bonded to C and Al, and to 2 Mo of the surface; counted from free AlMe2(OiPr)'s O bonded to C and Al; its sort is unchecked against measurements", "r²SCAN": 0.0, "RPBE": -0.11, "PBEsol": 0.08}, {"member": "Ru(0001), with a quarter layer of O in hcp hollows (2×2)", "note": "1s of O in AlMe2(OiPr), bonded to C and Al, and to Ru of the surface; counted from free AlMe2(OiPr)'s O bonded to C and Al; its sort is unchecked against measurements", "r²SCAN": -0.87, "RPBE": -0.93, "PBEsol": -0.74}, {"member": "Ir(111), with a quarter layer of O in fcc hollows (2×2)", "note": "1s of O in AlMe2(OiPr), bonded to C and Al, and to Ir of the surface; counted from free AlMe2(OiPr)'s O bonded to C and Al; its sort is unchecked against measurements", "r²SCAN": -0.53, "RPBE": -0.6, "PBEsol": -0.42}], "agreement": {"margin": 0.1, "all methods": {"on_each_member's_sign": {"agree": 2, "disagree": 0, "too_close_to_tell": 1}, "on_each_pair's_order": {"agree": 3, "disagree": 0}}, "RPBE against r²SCAN": {"on_each_member's_sign": {"agree": 2, "disagree": 0, "too_close_to_tell": 1}, "on_each_pair's_order": {"agree": 3, "disagree": 0}, "mean_difference": -0.08, "mean_absolute_difference_as_percent_of_the_mean_size": 17.1, "mean_absolute_difference_in_changes_between_members_as_percent_of_their_mean_size": 5.7}, "PBEsol against r²SCAN": {"on_each_member's_sign": {"agree": 2, "disagree": 0, "too_close_to_tell": 1}, "on_each_pair's_order": {"agree": 3, "disagree": 0}, "mean_difference": 0.107, "mean_absolute_difference_as_percent_of_the_mean_size": 22.9, "mean_absolute_difference_in_changes_between_members_as_percent_of_their_mean_size": 5.7}}}, {"quantity": "C 1s binding energy from the Fermi level, in eV", "methods_and_checks": ["Plane-wave PAW DFT in VASP 6.6.1, as the difference of total energies with and without a core hole, corrected on a surface for the hole's periodic images. Each functional takes the same structure, which r²SCAN+rVV10 in our DFT code relaxed, mostly from a learned potential's proposal. Each element's binding energies are tied to one measured line, so the functionals' agreement on their size shows little, and it's their changes between members that test them. The runs have a frozen core, and on our test molecules r²SCAN's 2p shifts of Al, Si, P and S were on average 6 to 7% larger than all-electron PySCF's, by up to 0.6 eV, and some metals' were off by as large a share or more. A small shift whose initial- and final-state parts nearly cancel can be off by a larger one. A member with unlike atoms of an element gives the sort that its note names. Unless the quantity names an element, that atom can be of another element from one member to the next, as the one that binds comes first. Outside metals each face has its own zero, its vacuum level, so a change of binding energy between faces includes that of their potentials, and spectra wouldn't show it as it stands. Members can differ in their site and coverage, and their own records have the known errors."], "members": [{"member": "Mo(110), with half a layer of O in threefold hollows (2×1)", "note": "1s of C in AlMe2(OiPr), bonded to H, O and 2 C; its sort is unchecked against measurements", "r²SCAN": 286.12, "RPBE": 286.07, "PBEsol": 286.09}, {"member": "Ru(0001), with a quarter layer of O in hcp hollows (2×2)", "note": "1s of C in AlMe2(OiPr), bonded to H, O and 2 C; its sort is unchecked against measurements", "r²SCAN": 285.48, "RPBE": 285.49, "PBEsol": 285.48}, {"member": "Ir(111), with a quarter layer of O in fcc hollows (2×2)", "note": "1s of C in AlMe2(OiPr), bonded to H, O and 2 C; its sort is unchecked against measurements", "r²SCAN": 285.19, "RPBE": 285.25, "PBEsol": 285.26}], "agreement": {"margin": 0.1, "all methods": {"on_each_member's_sign": {"agree": 3, "disagree": 0}, "on_each_pair's_order": {"agree": 3, "disagree": 0}}, "RPBE against r²SCAN": {"on_each_member's_sign": {"agree": 3, "disagree": 0}, "on_each_pair's_order": {"agree": 3, "disagree": 0}, "mean_difference": 0.00667, "mean_absolute_difference_as_percent_of_the_mean_size": 0.0, "mean_absolute_difference_in_changes_between_members_as_percent_of_their_mean_size": 11.8}, "PBEsol against r²SCAN": {"on_each_member's_sign": {"agree": 3, "disagree": 0}, "on_each_pair's_order": {"agree": 3, "disagree": 0}, "mean_difference": 0.0133, "mean_absolute_difference_as_percent_of_the_mean_size": 0.0, "mean_absolute_difference_in_changes_between_members_as_percent_of_their_mean_size": 10.8}}}, {"quantity": "shift from free AlMe2(OiPr)'s C bonded to H, O and 2 C, in eV", "methods_and_checks": ["Plane-wave PAW DFT in VASP 6.6.1, as the difference of total energies with and without a core hole, corrected on a surface for the hole's periodic images. Each functional takes the same structure, which r²SCAN+rVV10 in our DFT code relaxed, mostly from a learned potential's proposal. Each element's binding energies are tied to one measured line, so the functionals' agreement on their size shows little, and it's their changes between members that test them. The runs have a frozen core, and on our test molecules r²SCAN's 2p shifts of Al, Si, P and S were on average 6 to 7% larger than all-electron PySCF's, by up to 0.6 eV, and some metals' were off by as large a share or more. A small shift whose initial- and final-state parts nearly cancel can be off by a larger one. A member with unlike atoms of an element gives the sort that its note names. Unless the quantity names an element, that atom can be of another element from one member to the next, as the one that binds comes first. Outside metals each face has its own zero, its vacuum level, so a change of binding energy between faces includes that of their potentials, and spectra wouldn't show it as it stands. Members can differ in their site and coverage, and their own records have the known errors."], "members": [{"member": "Mo(110), with half a layer of O in threefold hollows (2×1)", "note": "1s of C in AlMe2(OiPr), bonded to H, O and 2 C; counted from free AlMe2(OiPr)'s C bonded to H, O and 2 C; its sort is unchecked against measurements", "r²SCAN": -0.69, "RPBE": -0.81, "PBEsol": -0.69}, {"member": "Ru(0001), with a quarter layer of O in hcp hollows (2×2)", "note": "1s of C in AlMe2(OiPr), bonded to H, O and 2 C; counted from free AlMe2(OiPr)'s C bonded to H, O and 2 C; its sort is unchecked against measurements", "r²SCAN": -1.21, "RPBE": -1.28, "PBEsol": -1.15}, {"member": "Ir(111), with a quarter layer of O in fcc hollows (2×2)", "note": "1s of C in AlMe2(OiPr), bonded to H, O and 2 C; counted from free AlMe2(OiPr)'s C bonded to H, O and 2 C; its sort is unchecked against measurements", "r²SCAN": -0.99, "RPBE": -1.07, "PBEsol": -0.94}], "agreement": {"margin": 0.1, "all methods": {"on_each_member's_sign": {"agree": 3, "disagree": 0}, "on_each_pair's_order": {"agree": 3, "disagree": 0}}, "RPBE against r²SCAN": {"on_each_member's_sign": {"agree": 3, "disagree": 0}, "on_each_pair's_order": {"agree": 3, "disagree": 0}, "mean_difference": -0.09, "mean_absolute_difference_as_percent_of_the_mean_size": 9.3, "mean_absolute_difference_in_changes_between_members_as_percent_of_their_mean_size": 9.6}, "PBEsol against r²SCAN": {"on_each_member's_sign": {"agree": 3, "disagree": 0}, "on_each_pair's_order": {"agree": 3, "disagree": 0}, "mean_difference": 0.0367, "mean_absolute_difference_as_percent_of_the_mean_size": 3.8, "mean_absolute_difference_in_changes_between_members_as_percent_of_their_mean_size": 11.5}}}, {"quantity": "shift from free AlMe2(OiPr)'s C bonded to 3 H and Al, in eV", "methods_and_checks": ["Plane-wave PAW DFT in VASP 6.6.1, as the difference of total energies with and without a core hole, corrected on a surface for the hole's periodic images. Each functional takes the same structure, which r²SCAN+rVV10 in our DFT code relaxed, mostly from a learned potential's proposal. Each element's binding energies are tied to one measured line, so the functionals' agreement on their size shows little, and it's their changes between members that test them. The runs have a frozen core, and on our test molecules r²SCAN's 2p shifts of Al, Si, P and S were on average 6 to 7% larger than all-electron PySCF's, by up to 0.6 eV, and some metals' were off by as large a share or more. A small shift whose initial- and final-state parts nearly cancel can be off by a larger one. A member with unlike atoms of an element gives the sort that its note names. Unless the quantity names an element, that atom can be of another element from one member to the next, as the one that binds comes first. Outside metals each face has its own zero, its vacuum level, so a change of binding energy between faces includes that of their potentials, and spectra wouldn't show it as it stands. Members can differ in their site and coverage, and their own records have the known errors."], "members": [{"member": "Mo(110), with half a layer of O in threefold hollows (2×1)", "note": "1s of C in AlMe2(OiPr), bonded to 3 H and Al; counted from free AlMe2(OiPr)'s C bonded to 3 H and Al; its own record has a doubt; its sort is unchecked against measurements. With a hole in every cell the work function is under 2 eV, so the species probably draws too many electrons.", "r²SCAN": -1.14, "RPBE": -1.2, "PBEsol": -1.1}, {"member": "Ru(0001), with a quarter layer of O in hcp hollows (2×2)", "note": "1s of C in AlMe2(OiPr), bonded to 3 H and Al; counted from free AlMe2(OiPr)'s C bonded to 3 H and Al; its sort is unchecked against measurements", "r²SCAN": -1.66, "RPBE": -1.7, "PBEsol": -1.6}, {"member": "Ir(111), with a quarter layer of O in fcc hollows (2×2)", "note": "1s of C in AlMe2(OiPr), bonded to 3 H and Al; counted from free AlMe2(OiPr)'s C bonded to 3 H and Al; its sort is unchecked against measurements", "r²SCAN": -1.53, "RPBE": -1.57, "PBEsol": -1.47}], "agreement": {"margin": 0.1, "all methods": {"on_each_member's_sign": {"agree": 3, "disagree": 0}, "on_each_pair's_order": {"agree": 3, "disagree": 0}}, "RPBE against r²SCAN": {"on_each_member's_sign": {"agree": 3, "disagree": 0}, "on_each_pair's_order": {"agree": 3, "disagree": 0}, "mean_difference": -0.0467, "mean_absolute_difference_as_percent_of_the_mean_size": 3.2, "mean_absolute_difference_in_changes_between_members_as_percent_of_their_mean_size": 3.8}, "PBEsol against r²SCAN": {"on_each_member's_sign": {"agree": 3, "disagree": 0}, "on_each_pair's_order": {"agree": 3, "disagree": 0}, "mean_difference": 0.0533, "mean_absolute_difference_as_percent_of_the_mean_size": 3.7, "mean_absolute_difference_in_changes_between_members_as_percent_of_their_mean_size": 3.8}}}, {"quantity": "shift from free AlMe2(OiPr)'s C bonded to 3 H and C, in eV", "methods_and_checks": ["Plane-wave PAW DFT in VASP 6.6.1, as the difference of total energies with and without a core hole, corrected on a surface for the hole's periodic images. Each functional takes the same structure, which r²SCAN+rVV10 in our DFT code relaxed, mostly from a learned potential's proposal. Each element's binding energies are tied to one measured line, so the functionals' agreement on their size shows little, and it's their changes between members that test them. The runs have a frozen core, and on our test molecules r²SCAN's 2p shifts of Al, Si, P and S were on average 6 to 7% larger than all-electron PySCF's, by up to 0.6 eV, and some metals' were off by as large a share or more. A small shift whose initial- and final-state parts nearly cancel can be off by a larger one. A member with unlike atoms of an element gives the sort that its note names. Unless the quantity names an element, that atom can be of another element from one member to the next, as the one that binds comes first. Outside metals each face has its own zero, its vacuum level, so a change of binding energy between faces includes that of their potentials, and spectra wouldn't show it as it stands. Members can differ in their site and coverage, and their own records have the known errors."], "members": [{"member": "Mo(110), with half a layer of O in threefold hollows (2×1)", "note": "1s of C in AlMe2(OiPr), bonded to 3 H and C; counted from free AlMe2(OiPr)'s C bonded to 3 H and C; its sort is unchecked against measurements", "r²SCAN": -0.72, "RPBE": -0.82, "PBEsol": -0.73}, {"member": "Ru(0001), with a quarter layer of O in hcp hollows (2×2)", "note": "1s of C in AlMe2(OiPr), bonded to 3 H and C; counted from free AlMe2(OiPr)'s C bonded to 3 H and C; its sort is unchecked against measurements", "r²SCAN": -0.97, "RPBE": -1.02, "PBEsol": -0.92}, {"member": "Ir(111), with a quarter layer of O in fcc hollows (2×2)", "note": "1s of C in AlMe2(OiPr), bonded to 3 H and C; counted from free AlMe2(OiPr)'s C bonded to 3 H and C; its sort is unchecked against measurements", "r²SCAN": -0.81, "RPBE": -0.86, "PBEsol": -0.75}], "agreement": {"margin": 0.1, "all methods": {"on_each_member's_sign": {"agree": 3, "disagree": 0}, "on_each_pair's_order": {"agree": 2, "disagree": 0, "too_close_to_tell": 1}}, "RPBE against r²SCAN": {"on_each_member's_sign": {"agree": 3, "disagree": 0}, "on_each_pair's_order": {"agree": 2, "disagree": 0, "too_close_to_tell": 1}, "mean_difference": -0.0667, "mean_absolute_difference_as_percent_of_the_mean_size": 8.0, "mean_absolute_difference_in_changes_between_members_as_percent_of_their_mean_size": 20.0}, "PBEsol against r²SCAN": {"on_each_member's_sign": {"agree": 3, "disagree": 0}, "on_each_pair's_order": {"agree": 2, "disagree": 0, "too_close_to_tell": 1}, "mean_difference": 0.0333, "mean_absolute_difference_as_percent_of_the_mean_size": 4.8, "mean_absolute_difference_in_changes_between_members_as_percent_of_their_mean_size": 28.0}}}, {"quantity": "shift from the substrate's own line, of a surface atom that the species has changed, in eV", "methods_and_checks": ["Plane-wave PAW DFT in VASP 6.6.1, as the difference of total energies with and without a core hole, corrected on a surface for the hole's periodic images. Each functional takes the same structure, which r²SCAN+rVV10 in our DFT code relaxed, mostly from a learned potential's proposal. Each element's binding energies are tied to one measured line, so the functionals' agreement on their size shows little, and it's their changes between members that test them. The runs have a frozen core, and on our test molecules r²SCAN's 2p shifts of Al, Si, P and S were on average 6 to 7% larger than all-electron PySCF's, by up to 0.6 eV, and some metals' were off by as large a share or more. A small shift whose initial- and final-state parts nearly cancel can be off by a larger one. A member with unlike atoms of an element gives the sort that its note names. Unless the quantity names an element, that atom can be of another element from one member to the next, as the one that binds comes first. Outside metals each face has its own zero, its vacuum level, so a change of binding energy between faces includes that of their potentials, and spectra wouldn't show it as it stands. Members can differ in their site and coverage, and their own records have the known errors."], "members": [{"member": "Mo(110), with half a layer of O in threefold hollows (2×1)", "note": "3d5/2 of surface Mo bonded to 2 O and 10 Mo, and to O of the species; its sort is unchecked against measurements", "r²SCAN": 0.48, "RPBE": 0.43, "PBEsol": 0.44}, {"member": "Ru(0001), with a quarter layer of O in hcp hollows (2×2)", "note": "3d5/2 of surface Ru bonded to 9 Ru, and to O of the species; its sort is unchecked against measurements", "r²SCAN": -0.24, "RPBE": -0.22, "PBEsol": -0.19}, {"member": "Ir(111), with a quarter layer of O in fcc hollows (2×2)", "note": "4f7/2 of surface Ir bonded to 9 Ir, and to O of the species; its sort is unchecked against measurements", "r²SCAN": -0.27, "RPBE": -0.27, "PBEsol": -0.25}], "agreement": {"margin": 0.1, "all methods": {"on_each_member's_sign": {"agree": 3, "disagree": 0}, "on_each_pair's_order": {"agree": 2, "disagree": 0, "too_close_to_tell": 1}}, "RPBE against r²SCAN": {"on_each_member's_sign": {"agree": 3, "disagree": 0}, "on_each_pair's_order": {"agree": 2, "disagree": 0, "too_close_to_tell": 1}, "mean_difference": -0.01, "mean_absolute_difference_as_percent_of_the_mean_size": 7.1, "mean_absolute_difference_in_changes_between_members_as_percent_of_their_mean_size": 9.3}, "PBEsol against r²SCAN": {"on_each_member's_sign": {"agree": 3, "disagree": 0}, "on_each_pair's_order": {"agree": 2, "disagree": 0, "too_close_to_tell": 1}, "mean_difference": 0.01, "mean_absolute_difference_as_percent_of_the_mean_size": 11.1, "mean_absolute_difference_in_changes_between_members_as_percent_of_their_mean_size": 12.0}}}]}